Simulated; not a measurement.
{"reaction": "[Bi(NO₃)(H₂O)₇]²⁺ + NO₃⁻ ⇌ [Bi(NO₃)₂(H₂O)₄]⁺ + 3 H₂O", "what": "Binding of NO₃⁻, to give Bi(III) with 2 × nitrate, at a net charge of +1", "ligand": {"name": "nitrate", "as_a_neutral_molecule": "HNO₃", "SMILES_without_its_movable_protons,_and_with_its_donors_numbered": "[O-:1][N+]([O-:2])=[O:3]"}, "about": "An equilibrium in water at 25 °C and infinite dilution, of the sort that decides what wet etches, cleans and polishes dissolve and keep in solution. A complex here has one central atom, and is given in its lowest form found, with whatever number of bound waters that has. Ions and ligands are crossed to fill series, so many of these species would really precipitate, polymerise or react further, or form too slowly to be seen, and none of that is considered.", "series": ["Binding of NO₃⁻, to give M(III) with 2 × nitrate, at a net charge of +1", "Binding of L, with a charge of −1, to give Bi(III) with 2 × L, at a net charge of +1", "Binding of NO₃⁻, to give Bi(III) with n × nitrate, at a net charge of +3 − n"], "method": {"solvent": "There are two models of the water, both inside a continuum. The fuller one gives each solute 12 explicit outer waters, beyond any that are bound to its centre. The other has no outer waters. The continuum has no hydrogen bonds, and hydrates small or highly charged ions too weakly, so without outer waters a reaction that neutralises charge is often too favourable by many powers of ten.", "structures": "The learned potential OrbMol-v2, with a cheap continuum and corrections from DFT, searched the number of bound waters, the donors, the protons' places, the shape and the conformation. The lowest forms were then relaxed in B3LYP-D4 by PySCF, in C-PCM water with SMD's radii, with def2-SVP on H to F, def2-TZVP on heavier atoms (less the main groups' f functions), and diffuse functions on N, chalcogens and halogens. They were ranked by their free energy in ωB97M-V, the main method, less 8 kJ/mol for each bound water, which is our estimate of its gain from outer waters. The lowest was given outer waters, as were any close second and any likely form with one or two more bound waters, which may last only among outer ones. The lowest of those was then taken, by that method and the potential's vibrations, or by DFT's own where those were in doubt. It's used in every method. The model with no outer waters uses the form from which that cluster was begun, which needn't be its own lowest. Except under its clusters, a species is described below as it is with no outer waters.", "outer_waters": "The learned potential searched about 250 arrangements of the outer waters on that form, and B3LYP-D4 relaxed the whole of the likeliest cluster in which the solute keeps its protons and ligands. Its vibrations are from one-sided differences of DFT's forces, less the potential's estimate of their anharmonic error. A solute X has the chemical potential of X(H₂O)₁₂, less that of (H₂O)₁₂ at a twelfth of the liquid's concentration. One minimum so stands for the liquid's many arrangements. Bound waters may come off as it relaxes, which leaves more than 12 outer ones, and those further ones are subtracted at water's own chemical potential. The solute's conformation isn't searched again among the waters, so it may keep an inner hydrogen bond that they would really open. A free ligand, or an ion with only water's ligands, usually has the mean of two or three independent searches. Any CCSD(T) value with outer waters is ωB97M-V's, plus what CCSD(T) changes in the reaction without them, in which each proton is for this counted as H₃O⁺ less H₂O. There is none if a species has another form among the waters.", "free_energies": "All methods share the terms for nuclear motion: a rigid rotor with B3LYP-D4's unscaled harmonic vibrations, from differences of its forces, with Grimme's free-rotor entropy for modes under about 100 cm⁻¹. Small imaginary wavenumbers, which waters' nearly free turns often give, count as real. The terms include the spin's multiplicity and the symmetry number, which for a complex and its clusters is that of its donors on the nearest ideal polyhedron, halved if it's chiral and its ligand isn't. A linear complex has the whole molecule's, if that is larger. Other forms, conformers and orbital degeneracy aren't counted. Solutes are at 1 mol/L, and water is the pure liquid.", "energies": "Final energies are single points by PySCF, in the def2-TZVPD basis with density fitting, in SMD's continuum of water at 25 °C, with SMD18's radii for Br and I and at least 2 Å for each metal. Elements past Kr have def2's scalar-relativistic core potentials, and there is no other relativity, no spin–orbit coupling and no counterpoise correction. The second continuum is C-PCM, with 1.2 times the van der Waals radii (1.32 Å for H, and at least 2.4 Å for metals) and no surface tensions. The values in a vacuum are on the same structures. There most ions with two or more negative charges don't bind their last electrons, which only the basis holds in. CCSD(T) is a composite estimate of its basis limit in a vacuum, with ωB97M-V's solvation energy added: Hartree–Fock in quadruple zeta, MP2's correlation extrapolated from triple and quadruple zeta (both by PySCF), and Psi4's DLPNO-CCSD(T) less its local MP2 in triple zeta, with its normal cut-offs, but for a tight one on pairs and looser ones on triples. The bases are jun-cc-pV(n+d)Z for H, B to F and Al to Cl, cc-pwCVnZ for the d block, and aug-cc-pwCVnZ less its highest diffuse shell for the heavier p block, with core potentials from Cu on. The d block's outer cores and the heavier p block's d shells are correlated, and other cores are frozen. On 14 small reactions of ours, the local approximation was 0.014 eV (0.6% of their mean size) from canonical CCSD(T) on average, and at most 0.04 eV (3%), and bound every complex a little too weakly.", "water": "With outer waters, a water molecule's chemical potential is the step from (H₂O)₁₂ to (H₂O)₁₃, by the means of about 16 searches of each. Without them, it's that of one molecule in the continuum, at 55.34 mol/L.", "properties": "Charges, spins and Wiberg's bond orders are of ωB97M-V's orbitals in SMD, in intrinsic atomic orbitals that are built on the free atoms' Hartree–Fock orbitals. The frontier levels are that calculation's too, where the lowest empty one is often a diffuse state, and the dipole is about the centre of mass.", "tests": "Of 464 species that were searched again with twice the starts, 13 came out over 14 kJ/mol lower with outer waters, which is 2.5 powers of ten in a constant, and 13 as much higher. The largest fall was 25 kJ/mol. Of 925 searches of outer waters on ions that had several, 1 ended over 25 kJ/mol above their middle one, or the lower of two. Such a stray is left out, but wouldn't be noticed in a complex with a ligand, which nearly always has only one. In 189 reactions with no outer waters, ωB97M-V/def2-QZVPPD was 2.9 kJ/mol from the main method on average (4.2% of their free energies' mean size). In 189 reactions with no outer waters, ωB97M-V by Psi4 was 0.9 kJ/mol from the main method on average (1.3% of their free energies' mean size).", "runs": "The runs below include those on rival forms, whose warnings needn't apply to the forms that are used."}, "doubts": ["Some of these results are doubtful; see the notes after them."], "results": [{"model": "with 12 outer waters", "equation": "[Bi(NO₃)(H₂O)₇]²⁺ + NO₃⁻ ⇌ [Bi(NO₃)₂(H₂O)₄]⁺ + 3 H₂O", "known_error": "Against 553 binding constants that were measured, or follow from measured constants, ωB97M-V's values with 12 outer waters were 2.5 powers of ten off on average (50% of their mean size), with a mean error of +1.8. The other methods' average misses were: PBE0-D3(BJ) 3.3, r²SCAN-D4 2.9, CCSD(T) 2.5 (on 131). Between like-charged cases that differ only in the ion or the ligand, the 2741 changes were off by 67% of their measured mean size, and 92% of the 1754 of a power of ten or more had the right sign. Within one oxidation state, the 2708 changes were off by 67% of their measured mean size, and 92% of the 1736 of a power of ten or more had the right sign. The check of ωB97M-V, whose marks were 2 powers of ten, 50% and 85%, was missed. For the 270 with a ligand that we class, like this one, as binding by one donor, the mean error was +0.3, with a standard deviation of 1.9. For the 137 with this case's charges, the mean error was +1.3, with a standard deviation of 2.0. For the 3 with this ion, the mean error was +3.4. For the 27 with this ligand, the mean error was +0.6, with a standard deviation of 1.5.", "scatter": "Independent searches of one solute's outer waters scatter by about 6 kJ/mol, which here is a standard deviation of about 1.5 in the value.", "log₁₀ K of binding": {"ωB97M-V": 2.5, "PBE0-D3(BJ)": 3.5, "r²SCAN-D4": 3.2, "CCSD(T)": 5.9}, "agreement": "The 4 methods agree in sign, and span 3.4, or 136% of ωB97M-V's value. They share the structures and the model of the water, whose errors aren't in that spread."}, {"model": "with no outer waters", "equation": "[Bi(NO₃)(H₂O)₇]²⁺ + NO₃⁻ ⇌ [Bi(NO₃)₂(H₂O)₄]⁺ + 3 H₂O", "known_error": "Against 553 binding constants that were measured, or follow from measured constants, ωB97M-V's values with no outer waters were 9.3 powers of ten off on average (185% of their mean size), with a mean error of +9.3. The other methods' average misses were: PBE0-D3(BJ) 10.0, r²SCAN-D4 10.1, LC-ωPBE-D3(BJ) 10.4, CCSD(T) 9.1 (on 188). Between like-charged cases that differ only in the ion or the ligand, the 2741 changes were off by 121% of their measured mean size, and 93% of the 1754 of a power of ten or more had the right sign. Within one oxidation state, the 2708 changes were off by 120% of their measured mean size, and 93% of the 1736 of a power of ten or more had the right sign. The check of ωB97M-V, whose marks were 2 powers of ten, 50% and 85%, was missed. For the 270 with a ligand that we class, like this one, as binding by one donor, the mean error was +6.9, with a standard deviation of 5.1. For the 137 with this case's charges, the mean error was +7.7, with a standard deviation of 4.2. For the 3 with this ion, the mean error was +9.9. For the 27 with this ligand, the mean error was +2.0, with a standard deviation of 1.7.", "log₁₀ K of binding": {"ωB97M-V": 2.6, "PBE0-D3(BJ)": 2.6, "r²SCAN-D4": 2.7, "LC-ωPBE-D3(BJ)": 3.3, "CCSD(T)": 6.0}, "agreement": "The 5 methods agree in sign, and span 3.4, or 131% of ωB97M-V's value. They share the structures and the model of the water, whose errors aren't in that spread.", "in_another_continuum": {"ωB97M-V in C-PCM": 5.5}}], "free_energy's_parts_kJ_per_mol": {"ωB97M-V energy in a vacuum": -734.1, "ωB97M-V SMD solvation": 762.5, "B3LYP-D4 nuclear motion, with spin and symmetry": -43.3, "total with no outer waters": -14.9, "ωB97M-V change to the model with outer waters": 0.5, "total with 12 outer waters": -14.3}, "species": [{"species": "[Bi(NO₃)(H₂O)₇]²⁺", "spin": "singlet", "coordination_number": 8, "shape": "square antiprismatic", "bonds_to_the_centre": [{"donor": "O of NO₃", "B3LYP-D4_lengths_Å": [2.589], "ωB97M-V_bond_orders": [0.2]}, {"donor": "H₂O", "B3LYP-D4_lengths_Å": [2.497, 2.498, 2.504, 2.505, 2.52, 2.525, 2.534], "ωB97M-V_bond_orders": [0.25, 0.24, 0.25, 0.24, 0.23, 0.23, 0.23]}], "ωB97M-V_charges_e": {"Bi": 1.85, "NO₃": -0.79, "H₂O, on average": 0.13}, "most_positive_proton": {"on": "O", "ωB97M-V_charge_e": 0.436, "B3LYP-D4_bond_length_Å": 0.973}, "ωB97M-V_levels_eV": {"highest filled": -10.468, "lowest empty": 0.313}, "ωB97M-V_dipole_D": 21.1, "ωB97M-V_SMD_solvation_energy_kJ_per_mol": -1024.4, "CCSD_T1_diagnostic": 0.0143, "B3LYP-D4_zero_point_energy_kJ_per_mol": 489.3, "symmetry_number": 1, "searched": {"relaxations by the learned potential": 528, "constitutions ranked by DFT": 61, "forms that DFT began to relax": 9}, "other_forms": [{"form": "[Bi(NO₃)(H₂O)₆]²⁺", "spin": "singlet", "shape": "dodecahedral", "donors": {"O of NO₃": 2, "H₂O": 6}, "free_energy_above_it_with_no_outer_waters_kJ_per_mol": {"ωB97M-V": -5.1, "PBE0-D3(BJ)": -5.3, "r²SCAN-D4": -3.7, "LC-ωPBE-D3(BJ)": -8.9}}, {"form": "[Bi(NO₃)(H₂O)₅]²⁺", "spin": "singlet", "shape": "pentagonal bipyramidal", "donors": {"O of NO₃": 2, "H₂O": 5}, "free_energy_above_it_with_no_outer_waters_kJ_per_mol": {"ωB97M-V": 7.9, "PBE0-D3(BJ)": 5.6, "r²SCAN-D4": 12.1, "LC-ωPBE-D3(BJ)": 0.6}}], "forms_compared_with_outer_waters": {"about": "Each is from its own search, and as DFT left it. Their free energies are by ωB97M-V and the learned potential's vibrations, and are unsure by about 10 kJ/mol. ", "forms": [{"form": "[Bi(NO₃)(H₂O)₇]²⁺", "spin": "singlet", "shape": "dodecahedral", "donors": {"O of NO₃": 1, "H₂O": 7}, "free_energy_kJ_per_mol": 0}, {"form": "[Bi(NO₃)(H₂O)₆]²⁺", "spin": "singlet", "shape": "dodecahedral", "donors": {"O of NO₃": 2, "H₂O": 6}, "free_energy_kJ_per_mol": 1}]}, "its_clusters_with_outer_waters": [{"hydrogen_bonds_given_to_the_outer_waters": 12, "hydrogen_bonds_taken_from_them": 8, "ωB97M-V_charge_on_them_e": 0.56, "B3LYP-D4_bonds_to_the_centre_Å": {"O of NO₃": [2.885], "H₂O": [2.374, 2.421, 2.458, 2.52, 2.557, 2.571, 2.668]}, "ωB97M-V_chemical_potential_less_that_with_no_outer_waters_kJ_per_mol": -26.2}]}, {"species": "NO₃⁻", "spin": "singlet", "ωB97M-V_most_negative_donor's_charge_e": -0.6, "ωB97M-V_levels_eV": {"highest filled": -9.76, "lowest empty": 1.329}, "ωB97M-V_dipole_D": 0.0, "ωB97M-V_SMD_solvation_energy_kJ_per_mol": -255.6, "CCSD_T1_diagnostic": 0.0188, "B3LYP-D4_zero_point_energy_kJ_per_mol": 36.6, "symmetry_number": 6, "searched": {"relaxations by the learned potential": 132, "constitutions ranked by DFT": 1, "forms that DFT began to relax": 1}, "its_clusters_with_outer_waters": [{"hydrogen_bonds_given_to_the_outer_waters": 0, "hydrogen_bonds_taken_from_them": 5, "ωB97M-V_charge_on_them_e": -0.22, "ωB97M-V_chemical_potential_less_that_with_no_outer_waters_kJ_per_mol": 8.0}, {"hydrogen_bonds_given_to_the_outer_waters": 0, "hydrogen_bonds_taken_from_them": 5, "ωB97M-V_charge_on_them_e": -0.22, "ωB97M-V_chemical_potential_less_that_with_no_outer_waters_kJ_per_mol": 6.3}, {"hydrogen_bonds_given_to_the_outer_waters": 0, "hydrogen_bonds_taken_from_them": 6, "ωB97M-V_charge_on_them_e": -0.24, "ωB97M-V_chemical_potential_less_that_with_no_outer_waters_kJ_per_mol": 8.5}]}, {"species": "[Bi(NO₃)₂(H₂O)₄]⁺", "spin": "singlet", "coordination_number": 8, "shape": "distorted dodecahedral", "bonds_to_the_centre": [{"donor": "O of NO₃", "B3LYP-D4_lengths_Å": [2.561, 2.568, 2.573, 2.577], "ωB97M-V_bond_orders": [0.2, 0.2, 0.19, 0.19]}, {"donor": "H₂O", "B3LYP-D4_lengths_Å": [2.468, 2.473, 2.475, 2.481], "ωB97M-V_bond_orders": [0.27, 0.26, 0.26, 0.26]}], "ωB97M-V_charges_e": {"Bi": 1.84, "NO₃, on average": -0.73, "H₂O, on average": 0.16}, "most_positive_proton": {"on": "O", "ωB97M-V_charge_e": 0.439, "B3LYP-D4_bond_length_Å": 0.973}, "ωB97M-V_levels_eV": {"highest filled": -10.987, "lowest empty": 0.112}, "ωB97M-V_dipole_D": 0.94, "ωB97M-V_SMD_solvation_energy_kJ_per_mol": -425.1, "CCSD_T1_diagnostic": 0.0166, "B3LYP-D4_zero_point_energy_kJ_per_mol": 335.3, "symmetry_number": 4, "searched": {"relaxations by the learned potential": 264, "constitutions ranked by DFT": 32, "forms that DFT began to relax": 9}, "other_forms": [{"form": "[Bi(NO₃)₂(H₂O)₆]⁺", "spin": "singlet", "shape": "dodecahedral", "donors": {"O of NO₃": 2, "H₂O": 6}, "free_energy_above_it_with_no_outer_waters_kJ_per_mol": {"ωB97M-V": 10.1, "PBE0-D3(BJ)": 10.6, "r²SCAN-D4": 6.5, "LC-ωPBE-D3(BJ)": 18.6}}, {"form": "[Bi(NO₃)₂(H₂O)₅]⁺", "spin": "singlet", "shape": "dodecahedral", "donors": {"O of NO₃": 3, "H₂O": 5}, "free_energy_above_it_with_no_outer_waters_kJ_per_mol": {"ωB97M-V": 5.1, "PBE0-D3(BJ)": 6.1, "r²SCAN-D4": 4.1, "LC-ωPBE-D3(BJ)": 9.7}}], "B3LYP-D4_harmonic_wavenumbers_cm⁻¹": "38 42 51 53 61 70 82 84 84 96 103 116 120 128 130 144 147 152 154 158 170 229 235 270 303 428 444 454 458 557 566 566 590 722 723 756 766 824 825 1089 1091 1286 1287 1501 1509 1566 1567 1568 1569 3726 3727 3728 3729 3804 3805 3806 3806", "B3LYP-D4_atoms_Å": "Bi 0.000 0.000 0.000; O 0.294 1.395 2.136; N -0.929 1.424 2.471; O -1.744 0.821 1.709; O -1.303 2.005 3.478; O 0.642 -0.202 -2.483; N 0.950 -1.432 -2.452; O 0.839 -2.020 -1.333; O 1.333 -2.022 -3.450; O 0.037 -1.806 1.688; O 2.458 0.248 0.231; O -2.159 -0.656 -1.000; O -0.447 2.271 -0.877; H 0.005 -2.694 1.290; H -0.725 -1.760 2.292; H 2.917 0.188 -0.625; H 2.712 1.109 0.605; H -2.083 -1.432 -1.584; H -2.831 -0.890 -0.336; H -0.211 2.970 -0.243; H 0.061 2.465 -1.684", "forms_compared_with_outer_waters": {"about": "Each is from its own search, and as DFT left it. Their free energies are by ωB97M-V and the learned potential's vibrations, and are unsure by about 10 kJ/mol. ", "forms": [{"form": "[Bi(NO₃)₂(H₂O)₄]⁺", "spin": "singlet", "shape": "dodecahedral", "donors": {"O of NO₃": 4, "H₂O": 4}, "free_energy_kJ_per_mol": 0}, {"form": "[Bi(NO₃)₂(H₂O)₆]⁺", "spin": "singlet", "shape": "dodecahedral", "donors": {"O of NO₃": 2, "H₂O": 6}, "free_energy_kJ_per_mol": 4}]}, "its_clusters_with_outer_waters": [{"hydrogen_bonds_given_to_the_outer_waters": 8, "hydrogen_bonds_taken_from_them": 5, "ωB97M-V_charge_on_them_e": 0.5, "B3LYP-D4_bonds_to_the_centre_Å": {"O of NO₃": [2.557, 2.558, 2.675, 2.748], "H₂O": [2.356, 2.359, 2.483, 2.537]}, "ωB97M-V_chemical_potential_less_that_with_no_outer_waters_kJ_per_mol": -45.2}], "the_first_cluster's_B3LYP-D4_atoms_Å": "Bi 0.000 0.000 0.000; O 0.950 1.242 2.259; N -0.147 1.802 2.498; O -1.103 1.562 1.699; O -0.305 2.544 3.464; O 0.152 -0.768 -2.434; N 0.050 -2.027 -2.272; O -0.006 -2.445 -1.086; O 0.010 -2.782 -3.233; O -0.745 -1.506 1.901; O 2.439 -0.025 -0.463; O -2.219 -0.184 -0.778; O 0.081 2.167 -0.921; H -1.285 -2.228 1.487; H -1.378 -1.050 2.506; H 2.664 0.150 -1.418; H 2.869 0.705 0.052; H -2.559 0.415 -1.497; H -2.934 -0.343 -0.102; H -0.806 2.644 -0.941; H 0.457 2.234 -1.843; O -2.429 -3.237 0.597; H -2.005 -3.126 -0.270; H -3.122 -2.544 0.632; O -3.579 2.774 1.310; H -4.173 2.033 1.112; H -2.738 2.346 1.574; O 3.075 0.553 -3.018; H 2.937 -0.204 -3.607; H 2.370 1.200 -3.261; O -2.256 3.401 -1.109; H -2.644 2.784 -1.770; H -2.782 3.250 -0.292; O -3.982 -0.916 1.066; H -4.925 -0.699 1.049; H -3.658 -0.713 1.981; O -1.190 0.134 -7.092; H -0.327 0.062 -7.531; H -1.614 -0.725 -7.247; O -3.028 1.376 -2.806; H -2.361 1.184 -3.517; H -3.901 1.203 -3.190; O 1.015 2.325 -3.428; H 0.291 1.892 -3.950; H 1.142 3.208 -3.807; O -0.970 0.808 -4.447; H -0.605 0.049 -3.950; H -1.038 0.526 -5.392; O -2.785 -0.460 3.463; H -2.888 0.466 3.805; H -3.061 -1.041 4.187; O -3.063 2.134 4.298; H -3.588 2.523 3.577; H -2.156 2.448 4.118; O 3.432 2.002 1.078; H 3.465 2.844 0.598; H 2.632 2.060 1.632"}], "notes_on_the_results": {"doubts": ["[Bi(NO₃)(H₂O)₇]²⁺: Other clusters with outer waters were dropped as DFT relaxed them (in 1 attempt, a ligand came off the centre), so any that lasted may be untypical.", "[Bi(NO₃)₂(H₂O)₄]⁺: In a cluster with outer waters: It has an imaginary wavenumber of 118i cm⁻¹, which was counted as real, so it may not be a minimum."]}, "run_times": ["a search by a learned potential (OrbMol-v2, with a cheap continuum), with single points by B3LYP-D4 in C-PCM water in PySCF, 3 runs (3 to 26 atoms): 18 to 549 s each on 8 vCPUs (AMD EPYC).", "relaxation of the likeliest forms by B3LYP-D4 in C-PCM water, in PySCF (26 atoms): 1,127 s on 8 vCPUs (AMD EPYC).", "a search by a learned potential (OrbMol-v2, with a cheap continuum), with single points and forces by B3LYP-D4 in C-PCM water in PySCF, 2 runs (23 to 26 atoms): 598 to 829 s each on 8 vCPUs (AMD EPYC).", "relaxation of the likeliest forms by B3LYP-D4 in C-PCM water, in PySCF, 2 runs (3 to 4 atoms): 17 to 21 s each on 4 vCPUs (AMD EPYC).", "vibrations by B3LYP-D4 in C-PCM water, in PySCF, 2 runs (3 to 4 atoms): 5 to 14 s each on 4 vCPUs (AMD EPYC, Intel Xeon).", "def2-TZVPD single points in PySCF, in four functionals in SMD water, and in ωB97M-V also in C-PCM and a vacuum, 7 runs (3 to 26 atoms): 11 to 1,151 s each on 4 vCPUs (AMD EPYC).", "vibrations by B3LYP-D4 in C-PCM water, in PySCF, 6 runs (20 to 27 atoms): 393 to 1,245 s each on 16 vCPUs (AMD EPYC, Intel Xeon).", "a search of outer waters by a learned potential (OrbMol-v2, with a cheap continuum), 7 runs (40 to 63 atoms): 620 to 1,943 s each on 32 vCPUs (AMD EPYC, Intel Xeon).", "relaxation with outer waters by B3LYP-D4 in C-PCM water, in PySCF, 2 runs (62 to 63 atoms): 935 to 1,118 s each on 32 vCPUs (AMD EPYC, Intel Xeon).", "def2-TZVPD single points in PySCF, in three functionals in SMD water, 4 runs (57 to 63 atoms): 943 to 1,925 s each on 32 vCPUs (AMD EPYC, Intel Xeon).", "relaxation with outer waters by B3LYP-D4 in C-PCM water, in PySCF, 5 runs (40 to 59 atoms): 320 to 1,373 s each on 16 vCPUs (AMD EPYC, Intel Xeon).", "vibrations with outer waters by B3LYP-D4 in C-PCM water, in PySCF, 9 runs (40 to 62 atoms): 1,091 to 2,626 s each on 32 vCPUs (AMD EPYC, Intel Xeon).", "def2-TZVPD single points in PySCF, in three functionals in SMD water, 3 runs (40 atoms): 1,095 to 1,129 s each on 8 vCPUs (Intel Xeon).", "a search by a learned potential (OrbMol-v2, with a cheap continuum), with single points and forces by B3LYP-D4 in C-PCM water in PySCF (27 atoms): 778 s on 16 vCPUs (AMD EPYC).", "relaxation of the likeliest forms by B3LYP-D4 in C-PCM water, in PySCF (27 atoms): 1,113 s on 16 vCPUs (AMD EPYC).", "def2-TZVPD single points in PySCF, in four functionals in SMD water, and in ωB97M-V also in C-PCM and a vacuum, 3 runs (24 to 27 atoms): 784 to 1,247 s each on 8 vCPUs (Intel Xeon)."]}